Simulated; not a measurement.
{"formula": "Rb3Ba2USe6", "space_group": "C2/m", "property": "refractive index and optical absorption", "method": {"name": "r²SCAN+rVV10 by independent particles, moved to HSE06's gap, without excitons, local fields, phonons or spin–orbit coupling", "program": "dft", "known_error": "We have no test on magnets, and in our tests on 54 other crystals with direct gaps over 1.2 eV, it missed the refractive index measured below the gap by 3% on average."}, "notes": ["In a magnet one shift for all transitions is crude, and those within an ion's own shell, which colour many such crystals, are missing. With uranium, spin–orbit coupling could lower the edge by anything from almost nothing to about 1.2 eV, and no value from this spectrum is corrected for that. If p, d or f levels of uranium form a band edge, spin–orbit coupling mixes them, which can brighten a weak or forbidden transition, though not one that parity forbids. r²SCAN+rVV10 misplaces the f levels of uranium, so the transitions from or to them are unreliable.", "Spin–orbit coupling, which is left out, splits a partly filled f shell, and may change the gap and this spectrum markedly.", "The onsets share the error of HSE06's gap. We have no test on such magnets, and in our tests on four magnetic dioxides of actinides HSE06 missed the measured gap by 0.3 eV on average.", "The remaining notes are on the crystal's structure and ground state.", "A partly filled 5f shell has several states in r²SCAN, and a calculation can end in one that is up to 0.1 eV per atom above the lowest, with another gap and another ranking of the magnetic orders.", "The ground state's moments on uranium are the spins alone, without the orbital moments that spin–orbit coupling brings. The real moments on uranium, and their order, may be quite different, or they may vanish.", "r²SCAN puts the filled 5f levels of uranium too high and the empty ones too low, so the real gap may be much wider than r²SCAN's.", "With spin–orbit coupling a gap in r²SCAN+rVV10 is usually too narrow, so it needn't be nearer the real one than the gap without.", "r²SCAN+rVV10 can choose the wrong magnetic order, or give one to a crystal that really has none."], "caution": "The crystal's structure or ground state is in some doubt; see the notes after the results.", "values": {"refractive_index_at_long_wavelengths": 2.18, "electronic_permittivity": 4.74, "refractive_index_at_589_nm": 2.37, "refractive_index_at_589_nm_by_polarisation": {"perpendicular to the ab plane": 2.3, "along b": 2.41, "along a": 2.41}, "birefringence_at_long_wavelengths": 0.076, "birefringence_at_589_nm": 0.114, "abbe_number": null, "onset_of_direct_absorption_at_1_per_μm_eV": 2.42, "onset_above_band_gap_eV": 0.22, "onset_of_direct_absorption_at_10_per_μm_eV": 2.88, "direct_absorption_at_589_nm_per_μm": 0, "efficiency_of_an_ideal_solar_cell_0.5_μm_thick_by_direct_absorption_percent": 12.8}, "structure": {"cell": {"a": 7.919, "b": 13.671, "c": 8.23, "beta": 108.86}, "sites": [["Rb", "2a", 0, 0, 0], ["Rb", "4g", 0, 0.3263, 0], ["Ba", "4h", 0, 0.1658, 0.5], ["U", "2d", 0, 0.5, 0.5], ["Se", "4i", 0.2821, 0, 0.7067], ["Se", "8j", 0.2137, 0.3548, 0.7057]], "relaxed_in": "r²SCAN+rVV10", "starting_structure": "a calculated one from the Alexandria database"}, "ground_state": {"method": "r²SCAN+rVV10", "program": "dft", "energy_above_hull_meV_per_atom": 0, "magnetic_order": "antiferromagnetic"}, "notes_on_the_results": {"notes": ["Every transition is moved up by 0.84 eV, which makes the least direct gap 2.24 eV, as in HSE06. The band gap in HSE06 is 2.20 eV, and without phonons nothing is absorbed between the two.", "The transition across r²SCAN+rVV10's least direct gap is forbidden or nearly so: its Kane energy 2|p|²/m is under 0.01 eV. The first transition at that point whose mean Kane energy is 1 eV or more lies 2.38 eV higher.", "The polarisations' onsets lie close together: their spread, from where one reaches 1 per μm to where all do, is 0.08 eV.", "Up to 9 eV, the mean ε₂, smoothed by 0.1 eV, has 5 peaks, of which the lowest in energy and the most prominent are 2.6 at 3.0 eV, 4.9 at 4.8 eV, 4.8 at 5.6 eV and 5.6 at 8.3 eV.", "The mean index rises by 0.3123 from 656 to 486 nm, for an Abbe number of 4.4, which doesn't count, since the crystal absorbs at or near those wavelengths.", "Sunlight (AM1.5G) offers 10.6 mA/cm² above the band gap of 2.20 eV, of which a film 500 nm thick on a mirror, with no reflection at its front, absorbs 7.3. With only the radiative loss of a perfect absorber with that gap, a film's efficiency would be 12.8%.", "The remaining notes are on the crystal's structure and ground state.", "The spins lie 7.9 Å or more apart and hardly couple, so they would be paramagnetic at all but the lowest temperatures.", "The ground state's band edges weren't searched for again with spin–orbit coupling, so its gap with that may be too wide."]}, "run_times": {"this_property": ["HSE06 single point with band energies, 2 runs (24 atoms, 12 k-points, bands at 6 k-points, spin-polarised): 31 to 70 min each on 32 vCPUs (Intel Xeon).", "PBEsol+U single point, 2 runs (24 atoms, 4 k-points, spin-polarised): 54 s to 2.8 min each on 4 vCPUs (Intel Xeon).", "PBEsol+U single point (24 atoms, 4 k-points, spin-polarised): 50 s on 16 vCPUs (AMD EPYC).", "PBEsol+U search for the lowest filling of the orbitals (24 atoms, 4 k-points, spin-polarised, light settings): 9.8 min on 4 vCPUs (Intel Xeon).", "r²SCAN+rVV10 single point with independent-particle optics, 2 runs (24 atoms, 48 k-points, spin-polarised): 79 s (1 k-point for the optics, 84 empty bands) and 94 min (187 empty bands, k·p interpolation between the k-points) on 16 vCPUs.", "Together these used 80 vCPU-hours."]}}